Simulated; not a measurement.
{"material": "Cu(111) on Hf-ended SrHfO₃(010) (orthorhombic perovskite structure)", "family": "metal films on oxides and halides", "design": {"metal": "Cu(111)", "substrate": "SrHfO3(010):Hf"}, "interface": "Cu(111) on Hf-ended SrHfO₃(010) (orthorhombic perovskite structure)", "metal_structure": "fcc", "model": "A clean film on a clean face, at 0 K. It is strained to a common cell with at least six of its atoms to a layer, and never to a smaller one or a multiple of that, even where the two lattices match, so it usually meets the face at many different sites. The work of adhesion is the work to part them, or twice the metal's surface energy if that is less. The contact angle follows from it by the Young–Dupré equation.", "method": "r²SCAN+rVV10 with PAW at 450 eV, in the DFT code. The learned potential PET-MAD searched for the face's reconstruction and the film's placing, and DFT relaxed the lowest that it found, with the ceramic's lower half held and the film's outer layers rigid. There is no dipole correction. Each material's crystal and surface energy, and an insulator's band edges, were calculated once beforehand, and aren't among this design's timed runs.", "check_against_measurements": {"summary": "The work of adhesion was compared with published wetting, mostly read at second hand (Harding 1970, Ogino 1973, Li 1992, Gladkikh 2015, and others). Nearly all is of liquid drops, whose works were divided by 0.78, the median ratio of the liquids' measured tensions to the calculated surface energies. On 46 pairs, changes were 0.73 J/m² off, against 0.84 for predicting none, but changes of substrate alone were no better than predicting none, and Fe, Co and Ni on silica came out about 1 J/m² too low. So the least change is supported only for a change of metal. A single contact angle, fitted to all pairs, does better, at 0.60. Pairs that reacted in the laboratory were left out, though some are allowed here, such as Ti on MgO. The angle was not scored, and the height and the barrier are unchecked. Three pairs that were found later, on Y₂O₃ and BaTiO₃, were missed by 0.4 to 0.6 J/m², and leave those figures nearly as they are. Only 16 of the listed crystals were compared, so the rest are unchecked, as are films of Sb, Bi and compounds.", "properties": {"work of adhesion": {"bar": "missed, with an error in a change of 0.73 J/m² where at most 0.45 was allowed, and 73% of signs right where 80% were needed", "least_change_taken_as_resolved": "0.8 J/m²"}}, "failed": {"a work of adhesion's change between two substrates": "an error in a change of 0.68 J/m², against a bar of 0.45 and 0.60 for predicting no change"}}, "known_limit": "The work to part is the strained film's, while the metal's surface energy is the unstrained one. The contact angle, the cap on the work of adhesion and any interface energy therefore mix the two, and may be biased where the strain changes the film's area by over 5%, as it does in this cell. The size of that bias wasn't calculated.", "warnings": ["This face's ending names its highest atoms, or an ionic crystal's highest cation, which needn't make up its whole outer plane."], "work_of_adhesion_J_per_m2": 1.19, "work_to_part_J_per_m2": 1.19, "work_to_part_before_sides_relax_J_per_m2": 1.59, "work_to_part_by_PET_MAD_J_per_m2": 0.74, "given_back_as_sides_relax_J_per_m2": {"film": 0.2, "ceramic": 0.2}, "contact_angle_degrees": 111, "metal_surface_energy_J_per_m2": 1.85, "ceramic_surface_energy_mean_of_both_faces_J_per_m2": 1.52, "first_layer_above_highest_ceramic_atom_angstrom": 2.19, "first_layer_to_nearest_ceramic_atom": {"Cu–Sr": {"least_angstrom": 4.0, "mean_angstrom": 4.89, "film_atoms": 20, "film_atoms_near_the_least": 2, "near_means_within_angstrom": 0.35}, "Cu–O": {"least_angstrom": 1.97, "mean_angstrom": 2.84, "film_atoms": 20, "film_atoms_near_the_least": 6, "near_means_within_angstrom": 0.35}, "Cu–Hf": {"least_angstrom": 2.83, "mean_angstrom": 3.2, "film_atoms": 20, "film_atoms_near_the_least": 12, "near_means_within_angstrom": 0.35}}, "in_the_top_angstrom_of_a_cell_of_the_bare_face": "4 O and 2 Hf", "area_angstrom2": 99.8, "film_principal_strains": [-0.0281, -0.065], "angle_as_laid_between_film_shortest_in_plane_bond_and_face_shortest_repeat_degrees": 14.0, "k_mesh": [3, 2, 1], "electron_barrier_with_HSE06_edges_eV": 2.67, "ceramic_HSE06_gap_on_its_mesh_eV": 5.88, "barrier_range_over_the_middle_atoms_eV": 0.51, "barrier_definition": "The bulk's HSE06 conduction edge, lined up on the electrostatic potential at the slab's middle atoms, less the slab's r²SCAN+rVV10 Fermi level. The range is the span of those atoms' line-ups. That span is between single sites of a thin, relaxed slab, and isn't the mean's error. In 173 test designs the innermost atoms alone moved the mean by at most about 0.25 eV.", "bulk_HSE06_and_r2SCAN_edges_seconds_on_16_CPUs": 79, "crystals": ["SrHfO₃ is indexed in Pnma, with a = 5.781 Å, b = 8.139 Å, c = 5.754 Å, as DFT relaxed it. It started from the Materials Project's entry mp-3378, which PET-MAD relaxed first."], "structure_relaxed_by_PET_MAD": {"cell_angstrom": [[5.754, 5.781, 0.0], [-11.507, 5.781, 0.0], [0.0, 0.0, 26.081]], "elements": ["Sr", "Sr", "Sr", "Sr", "Sr", "Sr", "O", "O", "O", "O", "O", "O", "O", "O", "O", "O", "O", "O", "Hf", "Hf", "Hf", "Hf", "Hf", "Hf", "O", "O", "O", "O", "O", "O", "Sr", "Sr", "Sr", "Sr", "Sr", "Sr", "O", "O", "O", "O", "O", "O", "O", "O", "O", "O", "O", "O", "Hf", "Hf", "Hf", "Hf", "Hf", "Hf", "O", "O", "O", "O", "O", "O", "Cu", "Cu", "Cu", "Cu", "Cu", "Cu", "Cu", "Cu", "Cu", "Cu", "Cu", "Cu", "Cu", "Cu", "Cu", "Cu", "Cu", "Cu", "Cu", "Cu", "Cu", "Cu", "Cu", "Cu", "Cu", "Cu", "Cu", "Cu", "Cu", "Cu", "Cu", "Cu", "Cu", "Cu", "Cu", "Cu", "Cu", "Cu", "Cu", "Cu", "Cu", "Cu", "Cu", "Cu", "Cu", "Cu", "Cu", "Cu", "Cu", "Cu", "Cu", "Cu", "Cu", "Cu", "Cu", "Cu", "Cu", "Cu", "Cu", "Cu", "Cu", "Cu", "Cu", "Cu", "Cu", "Cu", "Cu", "Cu", "Cu", "Cu", "Cu", "Cu", "Cu", "Cu", "Cu", "Cu", "Cu", "Cu", "Cu", "Cu"], "positions_angstrom": [[-5.853, 11.34, 5.641], [-0.099, 5.559, 5.641], [-5.853, 5.559, 5.641], [-2.777, 8.449, 5.642], [-8.531, 8.449, 5.642], [-2.777, 2.668, 5.642], [-0.382, 8.822, 5.5], [-6.136, 8.822, 5.5], [-0.382, 3.041, 5.5], [-2.494, 5.931, 5.5], [-8.248, 5.931, 5.5], [3.26, 5.931, 5.5], [-4.088, 9.878, 7.228], [1.665, 4.096, 7.228], [-4.088, 4.096, 7.228], [-4.542, 6.987, 7.228], [-10.296, 6.987, 7.228], [1.212, 6.987, 7.228], [-2.884, 5.756, 7.483], [-8.638, 5.756, 7.483], [2.87, 5.756, 7.483], [-5.747, 8.646, 7.483], [0.007, 2.865, 7.483], [0.007, 8.646, 7.483], [-7.004, 4.524, 7.822], [-7.004, 10.305, 7.822], [-1.251, 4.524, 7.822], [-1.626, 7.414, 7.822], [-7.38, 7.414, 7.822], [-1.626, 1.633, 7.822], [-2.878, 8.726, 9.619], [2.914, 3.013, 9.663], [-2.836, 3.032, 9.627], [-0.029, 5.888, 9.628], [-5.746, 5.895, 9.645], [-0.042, 0.132, 9.621], [-9.031, 5.728, 9.58], [2.482, 5.741, 9.597], [-3.239, 5.666, 9.566], [-5.414, 8.664, 9.575], [0.386, 2.821, 9.59], [-5.332, 2.816, 9.579], [-1.505, 7.297, 11.181], [-7.285, 7.31, 11.417], [-1.542, 1.551, 11.225], [-7.126, 4.389, 11.143], [4.419, 4.439, 11.207], [-1.329, 4.43, 11.241], [-5.725, 8.709, 11.571], [-0.028, 2.913, 11.571], [-5.785, 2.898, 11.536], [-2.877, 5.832, 11.56], [-8.632, 5.729, 11.537], [2.905, 5.808, 11.569], [-4.395, 7.148, 11.56], [1.289, 1.265, 11.78], [1.285, 7.081, 11.858], [-4.205, 10.002, 11.929], [1.651, 4.127, 11.747], [-4.188, 4.21, 11.79], [1.721, 9.825, 13.783], [1.206, 7.415, 13.881], [-0.018, 11.533, 14.333], [-0.534, 9.206, 14.389], [4.607, 12.684, 14.266], [4.014, 10.343, 14.311], [-2.323, 11.028, 14.382], [-2.843, 8.649, 14.299], [2.301, 12.102, 14.41], [-4.099, 12.727, 13.769], [-4.603, 10.316, 13.972], [0.522, 13.825, 14.425], [-5.694, 14.413, 14.468], [-6.312, 12.059, 14.321], [-1.23, 15.484, 14.352], [-1.684, 13.229, 13.564], [-7.944, 13.788, 14.067], [-8.607, 11.499, 14.472], [-3.51, 15.128, 13.561], [-5.179, 16.723, 14.377], [2.732, 10.811, 16.436], [2.14, 8.552, 15.942], [1.008, 12.581, 16.471], [0.452, 10.265, 16.398], [-0.111, 7.938, 16.413], [5.04, 11.407, 16.415], [-1.316, 12.043, 16.402], [-1.868, 9.706, 16.442], [3.321, 13.164, 16.427], [-2.988, 13.798, 15.593], [-3.605, 11.494, 16.344], [-4.168, 9.149, 16.361], [-4.699, 15.456, 16.442], [-5.246, 13.152, 16.449], [-5.878, 10.83, 16.354], [-0.757, 14.302, 16.475], [-7.061, 14.874, 16.45], [-7.603, 12.592, 16.427], [-2.44, 16.008, 16.49], [-9.921, 12.035, 16.429], [3.739, 11.856, 18.525], [3.164, 9.544, 18.525], [2.013, 13.59, 18.525], [1.438, 11.278, 18.525], [0.862, 8.966, 18.525], [0.287, 6.653, 18.525], [-0.288, 13.012, 18.525], [-0.864, 10.7, 18.525], [-1.439, 8.388, 18.525], [-2.015, 14.747, 18.525], [-2.59, 12.434, 18.525], [-3.165, 10.122, 18.525], [-3.741, 16.481, 18.525], [-4.316, 14.169, 18.525], [-4.892, 11.856, 18.525], [-5.467, 9.544, 18.525], [-6.042, 15.903, 18.525], [-6.618, 13.59, 18.525], [-7.193, 11.278, 18.525], [-8.919, 13.012, 18.525], [1.821, 9.929, 20.581], [1.246, 7.617, 20.581], [0.095, 11.664, 20.581], [-0.48, 9.351, 20.581], [4.698, 12.82, 20.581], [4.123, 10.507, 20.581], [-2.206, 11.085, 20.581], [-2.782, 8.773, 20.581], [2.397, 12.242, 20.581], [-3.932, 12.82, 20.581], [-4.508, 10.507, 20.581], [0.67, 13.976, 20.581], [-5.659, 14.554, 20.581], [-6.234, 12.242, 20.581], [-1.056, 15.71, 20.581], [-1.631, 13.398, 20.581], [-7.96, 13.976, 20.581], [-8.536, 11.664, 20.581], [-3.357, 15.132, 20.581], [-5.083, 16.866, 20.581]]}, "structure_relaxed_by_DFT": {"cell_angstrom": [[5.754, 5.781, 0.0], [-11.507, 5.781, 0.0], [0.0, 0.0, 26.081]], "elements": ["Sr", "Sr", "Sr", "Sr", "Sr", "Sr", "O", "O", "O", "O", "O", "O", "O", "O", "O", "O", "O", "O", "Hf", "Hf", "Hf", "Hf", "Hf", "Hf", "O", "O", "O", "O", "O", "O", "Sr", "Sr", "Sr", "Sr", "Sr", "Sr", "O", "O", "O", "O", "O", "O", "O", "O", "O", "O", "O", "O", "Hf", "Hf", "Hf", "Hf", "Hf", "Hf", "O", "O", "O", "O", "O", "O", "Cu", "Cu", "Cu", "Cu", "Cu", "Cu", "Cu", "Cu", "Cu", "Cu", "Cu", "Cu", "Cu", "Cu", "Cu", "Cu", "Cu", "Cu", "Cu", "Cu", "Cu", "Cu", "Cu", "Cu", "Cu", "Cu", "Cu", "Cu", "Cu", "Cu", "Cu", "Cu", "Cu", "Cu", "Cu", "Cu", "Cu", "Cu", "Cu", "Cu", "Cu", "Cu", "Cu", "Cu", "Cu", "Cu", "Cu", "Cu", "Cu", "Cu", "Cu", "Cu", "Cu", "Cu", "Cu", "Cu", "Cu", "Cu", "Cu", "Cu", "Cu", "Cu", "Cu", "Cu", "Cu", "Cu", "Cu", "Cu", "Cu", "Cu", "Cu", "Cu", "Cu", "Cu", "Cu", "Cu", "Cu", "Cu", "Cu", "Cu"], "positions_angstrom": [[-5.853, 11.34, 5.641], [-0.099, 5.559, 5.641], [-5.853, 5.559, 5.641], [-2.777, 8.449, 5.642], [-8.531, 8.449, 5.642], [-2.777, 2.668, 5.642], [-0.382, 8.822, 5.5], [-6.136, 8.822, 5.5], [-0.382, 3.041, 5.5], [-2.494, 5.931, 5.5], [-8.248, 5.931, 5.5], [3.26, 5.931, 5.5], [-4.088, 9.878, 7.228], [1.665, 4.096, 7.228], [-4.088, 4.096, 7.228], [-4.542, 6.987, 7.228], [-10.296, 6.987, 7.228], [1.212, 6.987, 7.228], [-2.884, 5.756, 7.483], [-8.638, 5.756, 7.483], [2.87, 5.756, 7.483], [-5.747, 8.646, 7.483], [0.007, 2.865, 7.483], [0.007, 8.646, 7.483], [-7.004, 4.524, 7.822], [-7.004, 10.305, 7.822], [-1.251, 4.524, 7.822], [-1.626, 7.414, 7.822], [-7.38, 7.414, 7.822], [-1.626, 1.633, 7.822], [-2.864, 8.727, 9.596], [2.922, 3.021, 9.654], [-2.828, 3.037, 9.613], [-0.027, 5.888, 9.605], [-5.738, 5.905, 9.635], [-0.043, 0.139, 9.596], [-9.044, 5.726, 9.573], [2.474, 5.747, 9.595], [-3.245, 5.664, 9.562], [-5.398, 8.687, 9.569], [0.405, 2.842, 9.584], [-5.311, 2.82, 9.574], [-1.485, 7.295, 11.16], [-7.275, 7.32, 11.416], [-1.518, 1.549, 11.204], [-7.121, 4.393, 11.124], [4.429, 4.451, 11.194], [-1.325, 4.431, 11.223], [-5.707, 8.726, 11.556], [-0.021, 2.916, 11.554], [-5.773, 2.906, 11.52], [-2.861, 5.838, 11.549], [-8.621, 5.732, 11.514], [2.918, 5.823, 11.555], [-4.374, 7.169, 11.558], [1.315, 1.286, 11.771], [1.318, 7.112, 11.882], [-4.198, 10.022, 11.973], [1.658, 4.142, 11.771], [-4.192, 4.229, 11.807], [1.743, 9.854, 13.8], [1.215, 7.458, 13.906], [0.002, 11.568, 14.288], [-0.534, 9.246, 14.366], [4.622, 12.722, 14.243], [4.037, 10.39, 14.285], [-2.303, 11.066, 14.375], [-2.84, 8.684, 14.29], [2.32, 12.142, 14.39], [-4.084, 12.752, 13.752], [-4.596, 10.36, 14.001], [0.534, 13.86, 14.419], [-5.68, 14.45, 14.438], [-6.305, 12.105, 14.301], [-1.214, 15.52, 14.334], [-1.666, 13.265, 13.546], [-7.95, 13.837, 14.128], [-8.588, 11.532, 14.453], [-3.484, 15.148, 13.558], [-5.162, 16.758, 14.343], [2.747, 10.83, 16.412], [2.153, 8.56, 16.049], [1.02, 12.595, 16.446], [0.463, 10.286, 16.373], [-0.109, 7.952, 16.387], [5.049, 11.424, 16.399], [-1.298, 12.058, 16.391], [-1.856, 9.722, 16.427], [3.331, 13.179, 16.423], [-2.983, 13.803, 15.611], [-3.594, 11.498, 16.349], [-4.155, 9.156, 16.371], [-4.69, 15.47, 16.421], [-5.239, 13.164, 16.422], [-5.87, 10.843, 16.341], [-0.748, 14.317, 16.465], [-7.039, 14.888, 16.423], [-7.592, 12.601, 16.43], [-2.433, 16.022, 16.465], [-9.915, 12.038, 16.409], [3.72, 11.839, 18.506], [3.144, 9.527, 18.506], [1.993, 13.574, 18.506], [1.418, 11.261, 18.506], [0.843, 8.949, 18.506], [0.267, 6.636, 18.506], [-0.308, 12.996, 18.506], [-0.883, 10.683, 18.506], [-1.459, 8.371, 18.506], [-2.034, 14.73, 18.506], [-2.61, 12.418, 18.506], [-3.185, 10.105, 18.506], [-3.76, 16.464, 18.506], [-4.336, 14.152, 18.506], [-4.911, 11.839, 18.506], [-5.486, 9.527, 18.506], [-6.062, 15.886, 18.506], [-6.637, 13.574, 18.506], [-7.212, 11.261, 18.506], [-8.939, 12.996, 18.506], [1.802, 9.912, 20.562], [1.226, 7.6, 20.562], [0.076, 11.647, 20.562], [-0.5, 9.334, 20.562], [4.678, 12.803, 20.562], [4.103, 10.49, 20.562], [-2.226, 11.069, 20.562], [-2.801, 8.756, 20.562], [2.377, 12.225, 20.562], [-3.952, 12.803, 20.562], [-4.528, 10.49, 20.562], [0.651, 13.959, 20.562], [-5.678, 14.537, 20.562], [-6.254, 12.225, 20.562], [-1.075, 15.694, 20.562], [-1.651, 13.381, 20.562], [-7.98, 13.959, 20.562], [-8.555, 11.647, 20.562], [-3.377, 15.115, 20.562], [-5.103, 16.85, 20.562]]}, "run_times": ["search of a film's placings with PET-MAD (140 atoms): 122 s on 16 vCPUs (AMD EPYC).", "r²SCAN+rVV10 relaxation of a slab, 5 runs (60 to 140 atoms): 45 to 1,052 s each on 16 vCPUs (AMD EPYC).", "r²SCAN+rVV10 levels of a slab (140 atoms): 176 s on 16 vCPUs (AMD EPYC)."]}